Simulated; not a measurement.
{"formula": "ZrGeTe", "space_group": "P4/nmm", "property": "electric field gradients and quadrupole couplings", "method": {"name": "r²SCAN", "program": "dft", "known_error": "In our tests on 74 crystals, 83 quadrupole couplings of various elements lay typically 10% from the measured ones, and within 25% four times in five, though small ones can be far off."}, "notes": ["The gradients are for atoms at rest. Vzz is the tensor's principal value of largest size. A coupling is the size of eQVzz/h, for the isotope's tabulated quadrupole moment Q (Stone, IAEA, INDC(NDS)-0833, 2021).", "Spin–orbit coupling is left out, which can move the gradients at and beside Te. In our tests it moved some heavy elements' by next to nothing, and Bi's in Bi₂Se₃ by over half."], "caution": "Some of these results are doubtful; see the notes after them.", "values": {"sites": {"Zr": {"Vzz_1e21_V_per_m2": 2.3, "asymmetry": 0.0, "isotope": "91Zr", "quadrupole_coupling_size_MHz": 9.79, "highest_NQR_line_MHz": 2.94}, "Ge": {"Vzz_1e21_V_per_m2": -16.6, "asymmetry": 0.0, "Vzz_axis": "along c", "isotope": "73Ge", "quadrupole_coupling_size_MHz": 78.8, "highest_NQR_line_MHz": 13.1}, "Te": {"Vzz_1e21_V_per_m2": -4.75, "asymmetry": 0.0}}}, "structure": {"origin_choice": 2, "cell": {"a": 3.764, "c": 10.111}, "sites": [["Zr", "2c", 0.25, 0.25, 0.2137], ["Ge", "2a", 0.75, 0.25, 0], ["Te", "2c", 0.25, 0.25, 0.6562]], "relaxed_in": "r²SCAN", "starting_structure": "a measured one from the Crystallography Open Database"}, "ground_state": {"method": "r²SCAN", "program": "dft", "energy_above_hull_meV_per_atom": 0, "magnetic_order": "none"}, "notes_on_the_results": {"notes": ["By Löwdin's projections, Ge's p orbital along the axis of Vzz holds 1.19 electrons, and the two across it 0.83 each on average. These counts move charge from anions to cations, so they compare only between sites with like neighbours, and to about 0.03 electron. They can explain a change of tens of percent in a gradient, but no smaller one.", "At Zr and Te, a coarser mesh of k-points may change the gradient by up to a quarter, or by 0.04 × 10²¹ V/m² where it is small.", "The remaining notes are on the crystal's structure and ground state.", "The crystal's relaxation moved far from the starting structure.", "Its volume ends 11% larger and its cell's c ends 18% longer than in the measured structure from which it began, which is beyond the usual error."]}, "run_times": {"this_property": ["r²SCAN single point with electric field gradients (6 atoms, 2,704 k-points): 9 s on 16 vCPUs (AMD EPYC).", "r²SCAN single point with electric field gradients (6 atoms, 1,296 k-points): 14 s on 4 vCPUs (AMD EPYC).", "r²SCAN single point (6 atoms, 588 k-points): 10 s on 4 vCPUs (AMD EPYC).", "Together these used 4.0 vCPU-minutes."]}}